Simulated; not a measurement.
{"formula": "Cu2Mg(PO4)2", "space_group": "P1", "property": "magnetic ground state among collinear orders", "method": {"name": "r²SCAN+U (U = 3 eV on Cu)", "program": "dft", "known_error": "It can choose the wrong order, or give one to a crystal that really has none, and on three antiferromagnets of divalent Cu in our tests, r²SCAN with a U made the strongest coupling 1.3 to 1.9 times the measured one. Its competing phases and elements may have used one too. Put on one zero, their energies agreed within 0.13 meV per atom in nine of ten, but about one magnetic run in fifty ended in another state."}, "notes": ["The moments are spins alone, and a site's is that within a sphere whose radius is about 0.4 of its atom's shortest bond.", "A label such as Cu1 counts that element's sites, in the structure's order.", "In our tests on ten oxides and oxychlorides of divalent Cu, the gap in r²SCAN with a U missed measured ones by 0.4 eV on average, and was from 1.0 too narrow to 0.4 too wide."], "caution": "Some of these results are doubtful; see the notes after them.", "structure": {"cell": {"a": 4.847, "b": 5.269, "c": 6.296, "alpha": 71.87, "beta": 87.07, "gamma": 68.68}, "sites": [["Cu", "1a", 0, 0, 0], ["Cu", "1a", 0.2823, 0.2273, 0.3097], ["Mg", "1a", 0.5661, 0.4753, 0.622], ["P", "1a", 0.6423, 0.5784, 0.0908], ["P", "1a", 0.9233, 0.8716, 0.5384], ["O", "1a", 0.0469, 0.0015, 0.3123], ["O", "1a", 0.132, 0.5687, 0.6522], ["O", "1a", 0.4336, 0.8825, 0.9731], ["O", "1a", 0.5182, 0.449, 0.3139], ["O", "1a", 0.6139, 0.87, 0.4871], ["O", "1a", 0.67, 0.382, 0.9461], ["O", "1a", 0.8935, 0.0722, 0.6808], ["O", "1a", 0.9507, 0.579, 0.1435]], "relaxed_in": "r²SCAN+U (U = 3 eV on Cu)", "starting_structure": "a calculated one from the Materials Project"}, "values": {"magnetic_order": "antiferromagnetic", "kind_of_order_is_decided_in_this_method": true, "net_moment_μB_per_formula_unit": 0.0, "site_moments_μB": {"Cu1": [0.76, -0.76], "Cu2": [0.72, -0.72], "O3": [0.03, -0.03], "O4": [0.05, -0.05], "O5": [0.05, -0.05], "O6": [0.04, -0.04], "O7": [0.04, -0.04], "O8": [0.05, -0.05]}, "list_of_orders": [{"order": "the ground state's order (spins opposed in all of the Cu1–Cu2 pairs at 3.17 Å, all at 3.68 Å, all at 3.88 Å and none at 4.42 Å)", "energy_meV_per_magnetic_atom": -4.4}, {"order": "spins opposed in all of the Cu1–Cu2 pairs at 3.17 Å, none at 3.68 Å, none at 3.88 Å and none at 4.42 Å", "energy_meV_per_magnetic_atom": -4.2}, {"order": "spins opposed in all of the Cu1–Cu2 pairs at 3.17 Å, all at 3.68 Å, all at 3.88 Å and all at 4.42 Å", "energy_meV_per_magnetic_atom": -3.2}, {"order": "spins opposed in all of the Cu1–Cu2 pairs at 3.17 Å, none at 3.68 Å, none at 3.88 Å and all at 4.42 Å", "energy_meV_per_magnetic_atom": -3.0}, {"order": "parallel spins", "energy_meV_per_magnetic_atom": 0}]}, "ground_state": {"method": "r²SCAN+U", "program": "dft", "energy_above_hull_meV_per_atom": 0}, "notes_on_the_results": {"notes": ["By their coarse meshes of k-points, the list's energies can be several meV off.", "Spins are opposed in all of the Cu1–Cu2 pairs at 3.17 Å and in all at 3.68 Å. The spins form (001) layers 1.9 to 4.1 Å apart, two up and two down.", "This is the lowest state found from 17 collinear starts. The list's distances and energies, per Cu, are from rougher runs with fewer k-points, on the structure relaxed from parallel spins. With the full k-points, and relaxed only where that promised a gain, this state lies 4.4 meV per Cu below parallel spins. Relaxing this order promised next to no gain, so its structure is the one to which the parallel start relaxed. The list leaves out further states, from −3.0 up.", "The electrons with a U may settle in several states, and this is the lowest that a search found in this cell."]}}